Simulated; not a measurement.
{"formula": "Pd8Cu2In", "space_group": "C2/m", "property": "optical response and colour of a metal", "method": {"name": "r²SCAN", "program": "dft", "known_error": "In our tests on 21 metals, its reflectance near 633 nm missed the measured one by 4 percentage points in the median, but by 19 to 28 in copper, TiN and AuAl₂, and in an earlier test by 38 in VN."}, "notes": ["The spectrum is that of independent particles, without local fields or spin–orbit coupling. The free electrons' damping isn't calculated, but taken as 0.1 eV. The transitions between bands are smeared by 0.1 eV, and their lifetimes, which would smooth peaks and dips, are left out.", "A reflectance is a flat surface's at normal incidence, and the colour is that of its mirror reflection in daylight. They and ε are means over polarisations. The film is free-standing and has that mean ε, and the sunlight is AM1.5G. The sphere is far smaller than the wavelength, and a value for a range is a mean over photon energy.", "The lowest plasmon is taken as the first energy at which ε₁ rises through zero with an ε₂ under 2, or under 5 if that zero is sharp."], "values": {"unscreened_plasma_energy_of_free_electrons_eV": 4.28, "least_unscreened_plasma_energy_over_polarisations_eV": 3.81, "polarisation_of_plasmon_and_onset": "in the direction in which the crystal conducts best", "lowest_plasmon_eV": null, "interband_onset_eV": null, "reflectance_percent": {"450 nm": 57, "550 nm": 61, "633 nm": 65, "650 nm": 65}, "permittivity_at_633_nm": {"ε1": -9.9, "ε2": 19}, "interband_ε2": {"0.5 eV": 80, "0.75 eV": 64, "1 eV": 48, "1.25 eV": 35, "1.5 eV": 27, "2 eV": 18, "3 eV": 11, "5 eV": 5.6}, "plasmonic_quality_−ε1/ε2_at_633_nm": 0.53, "colour_CIELAB": {"L*": 83, "a*": 1, "b*": 4, "C*": 4}, "sunlight_absorbed_by_an_opaque_piece_percent": 33, "daylight_through_a_10_nm_film_percent": 25, "width_of_hyperbolic_range_eV": 0.0, "absorption_of_a_small_sphere_in_water_um2_per_um3": {"400 to 700 nm": 18, "700 to 1350 nm": 4.0}, "mean_interband_ε2_from_800_to_2500_nm": 49}, "structure": {"cell": {"a": 13.853, "b": 3.933, "c": 6.227, "beta": 107.2}, "sites": [["Pd", "4i", 0.0976, 0, 0.4635], ["Pd", "4i", 0.1837, 0, 0.9156], ["Pd", "4i", 0.3567, 0, 0.8001], ["Pd", "4i", 0.4516, 0, 0.2733], ["Cu", "4i", 0.2726, 0, 0.3622], ["In", "2a", 0, 0, 0]], "relaxed_in": "r²SCAN", "starting_structure": "a calculated one from the Alexandria database"}, "ground_state": {"method": "r²SCAN", "program": "dft", "energy_above_hull_meV_per_atom": 12, "magnetic_order": "none"}, "notes_on_the_results": {"notes": ["The free electrons' plasma energy is 4.28 eV (4.8 at 52° from c, 4.2 along b and 3.8 at 35° from a). The plasmon is given for light polarised in the direction in which the crystal conducts best. That polarisation's ε₁ first rises through zero at 7.14 eV, but with an ε₂ of 2.6 that is too damped to count as a plasmon. With such a loss a zero counts only if its width is under a fifth of its energy, and this one's width is 3.27 eV. That polarisation has no plasmon up to 24 eV.", "For light polarised in the direction in which the crystal conducts best, the ε₂ of the transitions between bands is already over 1 at 0.3 eV, the lowest energy that is looked at, so no onset is given.", "At 633 nm, depending on the polarisation, the reflectance runs from 63 to 67%, a contrast of 5 points by the unrounded values.", "The absorption of a small sphere of it in water has no strong, clear peak between 0.5 and 5 eV, but rises to 85 μm² per μm³ by 5 eV. The sphere's plasmon needs ε₁ near −3.5 and a small ε₂.", "From 7.14 eV to 7.22 eV, ε₁ is negative for one polarisation and positive for another. But to count as hyperbolic it has to be larger in size than ε₂ in both, and no such range is 0.05 eV wide. Within that stretch it comes nearest at 7.18 eV, where ε is −0.05 + 2.7i along b and 0.07 + 2.6i at 38° from c."]}, "run_times": {"this_property": ["r²SCAN single point with independent-particle optics (11 atoms, 432 k-points, 189 bands, k·p interpolation between the k-points): 1.9 min on 16 vCPUs (AMD EPYC)."]}}